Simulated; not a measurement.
{"material": "amorphous Hf₅₁Zr₂₉Y₁₂Ti₈ oxide", "nominal_atomic_percent": {"Hf": 17.35, "O": 65.99, "Ti": 2.72, "Y": 4.08, "Zr": 9.86}, "how_its_cells_were_made": "The learned potential PET-MAD-S 1.6 cooled 6 melts of about 101 atoms (starting temperature 4300 to 4500 K) at 95 to 99 K/ps, with its pressure corrected to DFT's, to 45% of their starting temperature, and then to 300 K in a few ps. VASP, in r²SCAN+rVV10 without spin, then relaxed each glass's atoms and volume at 0 K. Springs kept the hot anions from pairing. So fast a quench leaves more disorder than a real glass has, and the composition may really crystallise or unmix.", "cell": "Number 2 of 6. One cell's values scatter about the glass's.", "atoms_in_the_cell": {"Hf": 18, "O": 68, "Ti": 3, "Y": 4, "Zr": 10}, "structure": {"method": "A learned potential's quench, last relaxed in r²SCAN+rVV10 by our DFT code.", "cubic_cell_side_angstrom": 10.873, "positions_angstrom": {"Hf": [[8.34, 0.31, 4.6], [6.38, 2.85, 4.87], [4.02, 9.72, 7.95], [5.38, 4.61, 2.2], [5.58, 10.51, 3.01], [2.94, 2.37, 3.57], [9.54, 0.87, 10.46], [10.06, 7.89, 8.32], [7.22, 6.66, 0.5], [2.22, 5.68, 3.82], [6.7, 4.23, 8.29], [1.37, 2.36, 9.12], [0.49, 5.26, 6.54], [6.32, 7.36, 8.31], [9.44, 2.48, 6.98], [6.51, 2.23, 0.03], [5.97, 9.74, 10.65], [0.28, 7.0, 0.62]], "O": [[7.38, 0.39, 9.99], [7.91, 3.16, 9.67], [5.59, 7.6, 10.43], [6.32, 0.83, 4.47], [3.32, 9.76, 5.99], [10.54, 2.64, 10.43], [5.11, 0.48, 7.48], [6.56, 6.82, 6.38], [3.2, 1.94, 9.85], [2.01, 9.65, 8.31], [0.13, 8.38, 2.13], [10.43, 6.24, 9.67], [8.23, 7.64, 3.77], [10.5, 3.65, 5.59], [9.9, 10.0, 3.79], [1.23, 5.68, 1.85], [7.11, 4.59, 0.98], [2.18, 2.16, 1.6], [3.63, 4.3, 3.15], [7.57, 10.32, 2.82], [8.02, 9.82, 5.88], [1.81, 4.04, 10.5], [4.32, 7.74, 7.72], [4.85, 9.21, 1.51], [1.67, 6.44, 7.7], [10.0, 10.58, 1.18], [9.46, 1.01, 8.36], [5.97, 9.35, 8.64], [3.0, 4.0, 8.2], [9.77, 4.53, 0.94], [1.87, 1.55, 7.32], [5.75, 3.76, 6.6], [10.66, 9.11, 6.84], [2.36, 4.74, 5.75], [8.2, 8.38, 8.45], [1.59, 9.24, 4.25], [5.93, 6.67, 2.17], [10.34, 2.39, 2.42], [7.53, 5.89, 9.45], [1.33, 1.12, 4.11], [3.84, 0.68, 2.85], [8.58, 4.24, 7.55], [5.07, 5.5, 8.66], [0.78, 0.5, 9.92], [9.11, 7.05, 1.1], [7.51, 8.81, 0.63], [10.83, 8.76, 10.07], [0.07, 3.73, 8.14], [7.63, 1.8, 6.39], [6.32, 4.97, 4.11], [3.09, 7.38, 2.89], [4.32, 2.39, 4.99], [0.54, 6.32, 4.72], [1.24, 3.69, 3.55], [8.29, 1.88, 0.98], [5.6, 0.58, 0.92], [6.43, 2.88, 2.72], [3.53, 6.88, 5.27], [10.14, 1.1, 5.56], [5.47, 2.89, 9.2], [4.75, 3.02, 0.8], [3.86, 10.14, 10.06], [9.86, 6.58, 6.8], [2.04, 10.28, 1.09], [2.16, 7.8, 0.03], [5.21, 8.82, 4.15], [8.56, 2.62, 4.14], [4.19, 5.52, 0.64]], "Ti": [[3.36, 8.54, 4.6], [1.58, 9.64, 10.07], [10.74, 2.44, 4.23]], "Y": [[4.04, 2.31, 7.18], [1.19, 10.63, 6.23], [7.37, 10.8, 7.71], [10.06, 8.02, 5.05]], "Zr": [[8.46, 3.38, 2.2], [9.56, 4.4, 9.62], [3.49, 0.84, 0.69], [6.46, 7.01, 4.39], [3.84, 4.08, 10.09], [8.94, 8.96, 2.06], [0.79, 3.7, 1.37], [3.45, 5.88, 7.2], [3.89, 7.5, 1.04], [0.79, 10.3, 2.67]]}}, "density": {"method": "The volume that VASP's r²SCAN+rVV10 gave after the learned potential's quench.", "known_error": "It was 4% from the measured density (root mean square) in 45 oxide glasses and dense films.", "g_per_cm3": 7.38}, "thermal_conductivity": {"method": "Calculated by the harmonic theory of Allen and Feldman, in r²SCAN+rVV10 without spin, by our plane-wave PAW DFT code. That relaxed the cell's atoms again at its volume, to 0.003 eV/Å, and found its force constants by perturbation theory, at 500 eV and Γ. They were interpolated to 4×4×4 wavevectors, with the long-ranged forces of the Born charges. A mode's diffusivity sums its couplings to the others by the heat flux, and we gave that sum's delta function a Gaussian's standard deviation of 1.1 meV, which is four spacings of the lower half of the modes. The modes have Bose–Einstein statistics, and the structure is frozen at every temperature. Anharmonicity, the long free paths of sound waves, any electrons' heat and a film's interfaces are left out.", "known_error": "It usually reads low, and it failed its check on films. For about 55 bulk oxide glasses at room temperature, it gave a median 0.8 of the measured value, and 0.65 to 1.1 for eight in ten. About a quarter of those were measured as diffusivities, which we multiplied by our own heat capacities. For 19 oxide and nitride films the median was 0.8 too, but that range was 0.5 to 1.6, and it predicted the changes between one laboratory's films no better than assuming none. In–Zn and In–Ga–Zn oxides read 0.45 to 0.75, and no oxide of Hf or Zr could be checked. Other temperatures are nearly unchecked, and the cold values can be much lower still, as Si₃N₄'s was at 100 K.", "at_300_k_w_per_m_k": 0.858, "along_x_y_and_z_at_300_k_w_per_m_k": [0.903, 0.806, 0.864], "by_temperature_w_per_m_k": {"100 K": 0.397, "150 K": 0.566, "200 K": 0.696, "250 K": 0.79, "300 K": 0.858, "400 K": 0.942, "500 K": 0.989, "600 K": 1.02}}, "dielectric_response": {"method": "Perturbation theory in r²SCAN+rVV10 by our DFT code, on a shifted 2×2×2 mesh, with the ions' part from the harmonic modes at Γ. One soft mode can dominate that part in a cell.", "known_error": "These weren't themselves checked against measurements. In 356 oxide cells both constants were a median 2% above those of a method in VASP, whose static constant erred by about 25% against measured oxides. That one was 1.6 to 1.8 times too high for five of nine films with much La or Zr, and only 0.4 to 0.6 of the four highest measured constants, those of Nb₂O₅, SrTa₂O₆, LaLuO₃ and a bismuth borate.", "electronic_dielectric_constant": 4.49, "static_dielectric_constant": 20.1, "mean_born_charges_e": {"Hf": 4.99, "O": -2.51, "Ti": 4.7, "Y": 3.96, "Zr": 5.08}}, "run_times": ["r²SCAN+rVV10 relaxation, perturbation theory with a field and Allen–Feldman sums in our DFT code (103 atoms): 813 s on 16 vCPUs (AMD EPYC)."]}